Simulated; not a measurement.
{"molecule": "InMe2", "what": "The cross section and rate for the ionisation of dimethylindium by electrons, with its polarisability, in the gas", "formula": "C2H6In", "ligands": {"Me": "methyl"}, "about": "Each species is calculated as one molecule in vacuum, in its lowest form found. Molecules are chosen to fill series, and some have never been made.", "series": ["The ions of MMe2, in the gas", "The ions of InMeX, in the gas", "The ions of InX2, in the gas", "The ions of In(allyl)₂₋ₙMeₙ, in the gas", "The ions of InH₂₋ₙMeₙ, in the gas", "The ions of InMeₙ, in the gas", "The ions of InMe₂₋ₙEtₙ, in the gas", "The ions of InMe₂₋ₙ(iPr)ₙ, in the gas", "The ions of InMe₂₋ₙ(tBu)ₙ, in the gas", "The ions of InMe₂₋ₙ(CF3)ₙ, in the gas", "The ions of InMe₂₋ₙ(vinyl)ₙ, in the gas", "The ions of InMe₂₋ₙ(SiH3)ₙ, in the gas", "The ions of InMe₂₋ₙFₙ, in the gas", "The ions of InMe₂₋ₙClₙ, in the gas", "The ions of InMe₂₋ₙBrₙ, in the gas", "The ions of InMe₂₋ₙIₙ, in the gas", "The ions of InMe₂₋ₙ(NCO)ₙ, in the gas", "The ions of InMe₂₋ₙ(NH2)ₙ, in the gas", "The ions of InMe₂₋ₙ(NMe2)ₙ, in the gas", "The ions of InMe₂₋ₙ(NEtMe)ₙ, in the gas", "The ions of InMe₂₋ₙ(OH)ₙ, in the gas", "The ions of InMe₂₋ₙ(OMe)ₙ, in the gas", "The ions of InMe₂₋ₙ(OEt)ₙ, in the gas", "The ions of InMe₂₋ₙ(OiPr)ₙ, in the gas", "The ions of InMe₂₋ₙ(SH)ₙ, in the gas", "The ions of InMe₂₋ₙ(O2CH)ₙ, in the gas", "The ions of InMe₂₋ₙ(OAc)ₙ, in the gas", "The ions of InMe₂₋ₙ(acac)ₙ, in the gas"], "method": {"structure": "The lowest form found of the neutral, a doublet, from starts that the learned potential OrbMol-v2 proposed. It was relaxed in ωB97X-D3(BJ), in PySCF.", "cross_section": "The binary-encounter-Bethe (BEB) model of Kim and Rudd (Phys. Rev. A 50, 3954), a formula with no fitted constant, on the binding and kinetic energies of Hartree–Fock orbitals from PySCF 2.15.1. Those are in def2-TZVP. The level with the largest share (100%) of the orbital that ωB97X-D3(BJ)'s ion lacks is moved to ωB97M-V's vertical ionisation energy, as is any that lies above that, and the others keep Hartree–Fock's energies, which are often too deep. The rates depend strongly on those levels, so they're rougher than the peak. It's the total over all the ions that a collision gives, but leaves out excitation followed by autoionisation. Orbitals of like energies are listed together. Atoms beyond Ne have that basis uncontracted, and SBKJC core potentials, after Huo and Kim (Chem. Phys. Lett. 319, 576). Ionisation from those cores is left out.", "on_G₀W₀'s_levels": "The same sum, on ωB97X-D3(BJ)'s orbitals in that basis, with their binding energies from PySCF's G₀W₀ (density-fitted, by analytic continuation), and with no level moved. Each estimates a band of the photoelectron spectrum, without spin–orbit coupling, though beyond about 20 eV a real band often breaks up into satellites. Levels that DFT puts deeper than 40 eV only keep DFT's energies, and are marked so. A level's make-up is Löwdin's, in the free atoms' orbitals. Each spin has levels of its own, which only roughly stand for the ion's multiplets.", "dipole_and_polarisability": "ωB97M-V without its VV10 term, in PySCF, with all electrons in x2c-TZVPPall and diffuse functions. The polarisability is the electronic part alone, from the dipole in small static fields."}, "checks_against_measurements": ["On 13 measured peak cross sections of main-group molecules (etchants, CO2 and halides of Si, Ga, Ge and Sn), BEB on Hartree–Fock's levels is off by a mean of 1.54 Å² (20.6%), and it misses the limits that were set beforehand (20% in values, 50% in their differences, and 85% of those with the right sign). Its mean signed error is -9.8%, and its largest is 3.71 Å². Its differences between related molecules are 38% off, and 10 of the 11 that are clearly not zero have the right sign. On those 13, BEB on G₀W₀'s levels is off by 22.7%, and misses the limits too. On 7 more (alcohols, oxides of nitrogen and C2H2), which are too few to judge, the two are off by 12.5% and 20.6%, or 16.1% and 19.5% with a rough value for SiMe4.", "The rates, and the cross sections away from the peak, aren't checked.", "On 240 measured photoelectron bands up to 20 eV, of 50 small closed-shell molecules with no metal (matched in order), G₀W₀ is off by a mean of 0.24 eV (1.6%) and at most 1.0 eV, which passes the limit of 3% that was set beforehand. On 58 measured first bands of closed shells, many with heavy atoms, G₀W₀ is off by a mean of 0.15 eV (1.3%) and at most 0.5 eV, which passes the limit of 3% that was set beforehand. Radicals' aren't checked.", "On 16 measured polarisabilities (of hydrides, halides, three metallocenes and OsO4), ωB97M-V is off by a mean of 0.31 Å³ (3.6%), which passes the limit of 6% that was set beforehand, as do its trends. It had no case like this one, so this counts as unchecked."], "vertical_ionisation_energy_eV": {"ωB97M-V": 6.83, "PBE0-D3(BJ)": 6.82, "r²SCAN-D4": 6.87, "B2GP-PLYP-D3(BJ)": 6.79, "CCSD(T)": 6.79}, "Hartree–Fock_orbitals_[binding_eV,kinetic_eV,electrons]": [[7.1, 20.9, 1, "moved to the ionisation energy"], [9.2, 29.5, 1], [10.2, 31.1, 1], [12.3, 23.4, 1], [13.5, 22.6, 1], [14.6, 25.7, 7], [14.8, 25.6, 1], [24.3, 40.6, 3], [24.8, 40.1, 1], [27.4, 118.9, 10], [96.8, 89.6, 6], [144.1, 59.7, 2], [304.7, 435.9, 4]], "BEB_cross_section_Å²": {"8 eV": 0.254, "10 eV": 0.742, "12 eV": 1.37, "15 eV": 2.42, "20 eV": 4.81, "30 eV": 7.78, "50 eV": 10.2, "70 eV": 10.7, "100 eV": 10.3, "200 eV": 8.17, "500 eV": 4.88, "1000 eV": 3.0}, "its_peak": {"eV": 70, "Å²": 10.7}, "BEB_rate_coefficient_for_Maxwellian_electrons_m³_per_s": {"kT = 2 eV": {"value": 8.6e-16, "with_the_methods'_highest_and_lowest_ionisation_energies": [8.4e-16, 8.9e-16]}, "kT = 3 eV": {"value": 4.3e-15, "with_the_methods'_highest_and_lowest_ionisation_energies": [4.3e-15, 4.4e-15]}, "kT = 5 eV": {"value": 2e-14, "with_the_methods'_highest_and_lowest_ionisation_energies": [2e-14, 2e-14]}, "kT = 10 eV": {"value": 8.5e-14, "with_the_methods'_highest_and_lowest_ionisation_energies": [8.5e-14, 8.5e-14]}}, "on_G₀W₀'s_levels": {"G₀W₀_levels_[binding_eV,kinetic_eV,electrons,make-up]": [[6.9, 23.4, 1, "39% In 5p, 26% In 5s"], [8.9, 30.9, 1, "76% C 2p"], [9.6, 32.3, 1, "78% C 2p"], [12.1, 23.9, 1, "51% C 2p, 42% In 5s"], [12.8, 23.3, 1, "47% C 2p, 45% In 5s"], [13.8, 26.3, 8, "58% C 2p, 38% H 1s"], [21.4, 46.0, 3, "43% C 2s, 36% H 1s"], [21.7, 45.1, 1, "44% C 2s, 35% H 1s"], [23.9, 117.5, 8, "96% In 4d"], [24.1, 108.1, 2, "88% In 4d"], [84.5, 89.9, 6, "100% In 4p", "DFT's"], [127.7, 60.5, 2, "99% In 4s", "DFT's"], [278.8, 435.5, 4, "99% C 1s", "DFT's"]], "BEB_cross_section_Å²": {"8 eV": 0.206, "10 eV": 0.711, "12 eV": 1.35, "15 eV": 2.7, "20 eV": 5.24, "30 eV": 8.62, "50 eV": 11.2, "70 eV": 11.7, "100 eV": 11.2, "200 eV": 8.93, "500 eV": 5.33, "1000 eV": 3.27}, "its_peak": {"eV": 69, "Å²": 11.7}, "BEB_rate_coefficient_for_Maxwellian_electrons_m³_per_s": {"kT = 2 eV": 8.4e-16, "kT = 3 eV": 4.5e-15, "kT = 5 eV": 2.2e-14, "kT = 10 eV": 9.3e-14}, "agreement": "Its first level, at 6.94 eV, is 2% above ωB97M-V's vertical ionisation energy. Its peak is 9% above that on Hartree–Fock's levels, and its rate at kT = 3 eV is 3% above theirs."}, "in_ωB97M-V": {"dipole_moment_D": 0.15, "mean_polarisability_Å³": 11.7}, "atoms_in_ωB97X-D3(BJ)_Å": "In 0.000 0.000 0.000; C 1.257 0.643 -1.665; H 1.911 1.450 -1.322; H 1.884 -0.195 -1.981; H 0.673 0.995 -2.515; C 0.998 -0.822 1.760; H 0.301 -1.043 2.567; H 1.513 -1.743 1.472; H 1.745 -0.107 2.112", "run_times": ["ωB97X-D3(BJ) relaxations of a neutral species, with its vibrations, and its single points in four functionals and with spin–orbit coupling, and its ions at that structure, its Hartree–Fock orbitals and its dipole in small fields, in PySCF (9 atoms): 380 s on 4 vCPUs (Intel Xeon).", "ωB97X-D3(BJ) single points of a neutral and its cation, with the neutral's Hartree–Fock orbitals and G0W0 levels, in PySCF (9 atoms): 25 s on 4 vCPUs (AMD EPYC)."]}